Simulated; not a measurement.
{"formula": "Sc6BiAs2Se3", "space_group": "C2/m", "property": "orbital make-up of the electronic states", "method": {"name": "r²SCAN, with Löwdin's projections of the states", "program": "our DFT code", "known_error": "In our tests on 61 crystals, our DFT code and VASP agreed within 0.05 eV on a centre and 1 point on a share nine times in ten, but another choice of orbitals often changes a share by 10 to 60% of itself, and typically moves a centre by 0.1 eV, or by 0.3 for an early metal's d and 0.7 for a metal's p."}, "notes": ["Our DFT code projects the states on free atoms' orbitals, made orthogonal by Löwdin's method, and our own script averages over energy, so counts and shares are approximate.", "A shell's centre is the mean energy of the middle 80% of its filled states, over all its element's atoms, and its marks are the means around their 10% and 90% points. Its count includes its share of the bonds, so a formally empty shell has one too.", "Energies are from the Fermi level, and states are counted down to −17 eV. A shell may have gaps between its marks, so its centre is a mean and needn't be a level. Weight in a distant band can pull a mark far out, and the centre too.", "Densities of states are of both spins, and are converged to about 5%, except beside narrow peaks and in dips. Those at the Fermi level are averaged over about 0.1 eV, so beside a steep edge they take in its tail.", "The rest of the states lies in shells that aren't named, such as most elements' outer s, or in no orbital, as between the atoms. Most metals' empty p shells aren't projected on, so their neighbours' counts and shares take in part of that weight.", "The d shell of Sc is wide enough to take in part of the neighbours' states, so its weight in the filled states and at the Fermi level can be too high.", "These states are calculated without spin–orbit coupling, which would split Bi 6p and Se 4p."], "structure": {"cell": {"a": 17.138, "b": 3.921, "c": 7.916, "beta": 103.06}, "sites": [["Sc", "4i", 0.1717, 0, 0.5765], ["Sc", "4i", 0.1741, 0, 0.1049], ["Sc", "4i", 0.4941, 0, 0.7294], ["Bi", "2a", 0, 0, 0], ["As", "4i", 0.3324, 0, 0.6634], ["Se", "2c", 0, 0, 0.5], ["Se", "4i", 0.336, 0, 0.166]], "relaxed_in": "r²SCAN", "starting_structure": "a calculated one from the Alexandria database"}, "values": {"filled_shells": {"Sc 3d": {"electrons_per_atom": 1.9, "centre_eV": -3.08, "lower_mark_eV": null, "upper_mark_eV": -0.3}, "Bi 6s": {"electrons_per_atom": 1.6, "centre_eV": -11.57, "lower_mark_eV": -12.1, "upper_mark_eV": -10.4}, "Bi 6p": {"electrons_per_atom": 4.0, "centre_eV": -2.89, "lower_mark_eV": -5.3, "upper_mark_eV": -1.6}, "As 4s": {"electrons_per_atom": 1.6, "centre_eV": -11.65, "lower_mark_eV": -12.1, "upper_mark_eV": -10.9}, "As 4p": {"electrons_per_atom": 4.1, "centre_eV": -3.53, "lower_mark_eV": -5.3, "upper_mark_eV": -2.4}, "Se 4p": {"electrons_per_atom": 4.8, "centre_eV": -4.91, "lower_mark_eV": -6.1, "upper_mark_eV": -3.4}}, "states_at_the_fermi_level_per_eV_per_atom": 0.42, "mean_states_per_eV_per_atom_in_ranges_from_the_fermi_level": {"−1.5 to 0 eV": 0.2, "−0.3 to 0 eV": 0.38, "0 to 0.3 eV": 0.45, "0 to 1.5 eV": 1.02}, "shares_at_the_fermi_level_percent": {"Sc 3d": 86, "Se 4p": 4, "Bi 6p": 2, "As 4p": 2, "the rest": 6}, "states_at_the_fermi_level_per_eV_per_atom_of_its_element": {"Sc 3d": 0.73, "Bi 6s": 0.005, "Bi 6p": 0.13, "As 4s": 0.003, "As 4p": 0.043, "Se 4p": 0.061}}, "ground_state": {"method": "r²SCAN", "program": "our DFT code", "energy_above_hull_meV_per_atom": 40, "magnetic_order": "none"}, "notes_on_the_results": {"notes": ["Part of Sc 3d lies far down, among the s bands, which pull its lower mark down to −8.0 eV, so that isn't given as a value.", "Within 1.5 eV of the Fermi level the density of states, per eV and atom and averaged over about 0.1 eV, is highest (2.17) at the upper end of that range. Within 1.5 eV of the Fermi level it is lowest (0.092) at −1.05 eV."]}, "run_times": {"this_property": ["Our DFT code, r²SCAN single point with density of states (12 atoms, 405 k-points, 2,601-point k-mesh for the density of states): 2.0 min on 16 vCPUs (Intel Xeon)."]}}